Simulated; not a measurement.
{"formula": "SrZnZr2N4", "space_group": "Cmcm", "property": "spin–orbit splittings at the band edges", "method": {"name": "r²SCAN with spin–orbit coupling", "program": "dft", "known_error": "In our tests on 11 semiconductors with no atom heavier than tellurium, r²SCAN's split-off energies were typically 5% under the measured ones (in Carrier and Wei, arXiv:cond-mat/0403409), while its gaps are usually too narrow, and its spin splittings have had only one test against measurement (Sakano et al., arXiv:1205.3005)."}, "notes": ["The bands, and so the gap, were made self-consistent with spin–orbit coupling, with no atom moved.", "The crystal has an inversion, which with time reversal keeps every level twofold, so no band's spins are split.", "Coordinates of k are in the reciprocal axes of the conventional cell."], "structure": {"cell": {"a": 3.337, "b": 11.156, "c": 11.393}, "sites": [["Sr", "4c", 0, 0.1013, 0.25], ["Zn", "4c", 0, 0.835, 0.25], ["Zr", "8f", 0, 0.366, 0.0504], ["N", "4a", 0, 0, 0], ["N", "4c", 0, 0.4302, 0.25], ["N", "8f", 0, 0.2589, 0.6032]], "relaxed_in": "r²SCAN", "starting_structure": "a calculated one from the Alexandria database"}, "values": {"r²SCAN_gap_without_the_coupling_eV": 0.86, "r²SCAN_gap_with_the_coupling_eV": 0.86, "valence_top_at": "Γ", "conduction_bottom_at": "zone-boundary point k = (0, 1, 0)", "valence_spin_splitting_meV": 0, "valence_spin_splitting_coefficient_α_eV_Å": 0, "conduction_spin_splitting_meV": 0, "conduction_spin_splitting_coefficient_α_eV_Å": 0}, "ground_state": {"method": "r²SCAN", "program": "dft", "energy_above_hull_meV_per_atom": 0, "magnetic_order": "none"}, "notes_on_the_results": {"notes": ["Without the coupling, the valence edge at Γ has three levels within 236 meV. With it, the second pair of levels there lies 50 meV lower than the first, and the third 237 meV lower. The closest fit to one threefold level has a split-off energy of 22 meV. That doesn't count as a value, since unrelated levels can fit so small an energy by chance.", "Without the coupling, the conduction edge isn't a threefold level that lies clear of the other bands, so it gets no split-off energy.", "The remaining notes are on the crystal's structure and ground state.", "At its size, the gap in r²SCAN is typically 20 to 40% too narrow, by our tests, and can be under half the real one."]}, "run_times": {"this_property": ["r²SCAN+SOC single point with band energies (16 atoms, 80 k-points, with a search for the band edges over many further k-points): 25 s on 16 vCPUs (AMD EPYC)."]}}